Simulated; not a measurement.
{"formula": "ZrBeCd", "space_group": "Cmcm", "property": "orbital make-up of the electronic states", "method": {"name": "r²SCAN, with Löwdin's projections of the states", "program": "our DFT code", "known_error": "In our tests on 61 crystals, our DFT code and VASP agreed within 0.05 eV on a centre and 1 point on a share nine times in ten, but another choice of orbitals often changes a share by 10 to 60% of itself, and typically moves a centre by 0.1 eV, or by 0.3 for an early metal's d and 0.7 for a metal's p."}, "notes": ["Our DFT code projects the states on free atoms' orbitals, made orthogonal by Löwdin's method, and our own script averages over energy, so counts and shares are approximate.", "A shell's centre is the mean energy of the middle 80% of its filled states, over all its element's atoms, and its marks are the means around their 10% and 90% points. Its count includes its share of the bonds, so a formally empty shell has one too.", "In our tests against measurement (in arXiv:1505.05245 and arXiv:2007.11150), r²SCAN put the d states of Zn and Cd 1.6 to 3.2 eV too high.", "Energies are from the Fermi level, and states are counted down to −17 eV. A shell may have gaps between its marks, so its centre is a mean and needn't be a level. Weight in a distant band can pull a mark far out, and the centre too.", "Densities of states are of both spins, and are converged to about 5%, except beside narrow peaks and in dips. Those at the Fermi level are averaged over about 0.1 eV, so beside a steep edge they take in its tail.", "The rest of the states lies in shells that aren't named, such as most elements' outer s, or in no orbital, as between the atoms. Most metals' empty p shells aren't projected on, so their neighbours' counts and shares take in part of that weight."], "structure": {"cell": {"a": 3.797, "b": 15.697, "c": 3.506}, "sites": [["Zr", "4c", 0, 0.0837, 0.25], ["Be", "4c", 0, 0.4623, 0.25], ["Cd", "4c", 0, 0.2981, 0.25]], "relaxed_in": "r²SCAN", "starting_structure": "a calculated one from the Open Quantum Materials Database"}, "values": {"filled_shells": {"Zr 4d": {"electrons_per_atom": 3.1, "centre_eV": -1.56, "lower_mark_eV": -4.3, "upper_mark_eV": -0.3}, "Cd 4d": {"electrons_per_atom": 9.9, "centre_eV": -9.25, "lower_mark_eV": -9.7, "upper_mark_eV": -8.8}}, "states_at_the_fermi_level_per_eV_per_atom": 0.36, "mean_states_per_eV_per_atom_in_ranges_from_the_fermi_level": {"−1.5 to 0 eV": 0.71, "−0.3 to 0 eV": 0.44, "0 to 0.3 eV": 0.37, "0 to 1.5 eV": 0.59}, "shares_at_the_fermi_level_percent": {"Zr 4d": 68, "Cd 4d": 1, "the rest": 32}, "states_at_the_fermi_level_per_eV_per_atom_of_its_element": {"Zr 4d": 0.72, "Cd 4d": 0.008}}, "ground_state": {"method": "r²SCAN", "program": "our DFT code", "energy_above_hull_meV_per_atom": 7, "magnetic_order": "none"}, "notes_on_the_results": {"notes": ["Within 1.5 eV of the Fermi level the density of states, per eV and atom and averaged over about 0.1 eV, is highest (1.20) at −0.70 eV. It stays above half of that from −1.28 to −0.33 eV. Within 1.5 eV of the Fermi level it is lowest (0.33) at +0.40 eV."]}, "run_times": {"this_property": ["Our DFT code, r²SCAN single point with density of states (6 atoms, 10×10×10 k-mesh, 6,156-point k-mesh for the density of states): 84 s on 16 vCPUs (Intel Xeon)."]}}